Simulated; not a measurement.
{"formula": "Zn2FeSbO6", "space_group": "R3", "property": "phonon spectrum", "method": {"name": "harmonic phonons by finite displacements in r²SCAN+U", "program": "The DFT code for the forces and phonopy 4.13 for the interpolation, with our own scripts for the force constants and sums", "known_error": "In our tests of r²SCAN on magnetic insulators, mostly with a U, the highest optical frequency at Γ, without any longitudinal shift, was typically 1% from the measured one and at worst 35% (17 crystals), and the entropy, which lacks the spins' part, up to 22% too low (4)."}, "notes": ["The force constants are from frozen waves at 8 distinct wavevectors, on a superlattice that is at least 10 Å across.", "Its magnetic state has less symmetry than its space group, as has any distortion that comes with it, which can split modes, and where it makes two kinds of one named point, the softer is listed.", "The LO–TO splitting is from Born charges and ε∞ found by perturbation theory with PBEsol+U, on the crystal as relaxed in PBEsol+U, with a U of 3.5 eV on Fe, so the longitudinal modes and the highest frequency are less sure than the rest.", "The optical frequencies at Γ are without the shift of the longitudinal modes.", "The sums over the modes are given whether or not the crystal survives to each temperature, and leave out anharmonicity, thermal expansion and the spins' part.", "An instability between the calculated wavevectors could be missed, as could a weak one to a uniform strain.", "The Debye temperature is that of a Debye spectrum with the same mean frequency, and can lie far from the usual one, which rests on the sound waves.", "The dispersion's lines are in the reciprocal axes of the conventional cell, and run from Γ up to the wave that doubles the primitive cell. A point with * is interpolated, which is least sure for the lowest branches, and can make a real mode imaginary. At ζ = 0 the longitudinal modes have their shift for that direction. The moments make some equivalent directions unlike. Each line is only one of those, and its indices don't say which.", "Wavevectors q are in the reciprocal axes of the conventional cell.", "The values leave out spin–orbit coupling.", "The remaining notes are on the crystal's structure and ground state.", "In our tests on oxides, the gap in r²SCAN with a U missed measured ones by 0.5 eV on average, and was about as often too wide as too narrow.", "r²SCAN+U can choose the wrong magnetic order, or give one to a crystal that really has none."], "structure": {"cell": {"a": 5.177, "c": 13.759}, "sites": [["Zn", "3a", 0, 0, 0], ["Zn", "3a", 0, 0, 0.4954], ["Fe", "3a", 0, 0, 0.2184], ["Sb", "3a", 0, 0, 0.7135], ["O", "9b", 0.0396, 0.3468, 0.7857], ["O", "9b", 0.0425, 0.6872, 0.2874]], "relaxed_in": "r²SCAN+U (U = 2.5 eV on Fe)", "starting_structure": "a calculated one from the Alexandria database"}, "values": {"has_imaginary_modes": false, "highest_frequency_cm-1": 715, "optical_frequencies_at_gamma_cm-1": [110, 138, 162, 162, 202, 202, 234, 234, 240, 265, 265, 305, 305, 320, 406, 407, 408, 458, 485, 485, 516, 540, 540, 596, 643, 643, 705], "highest_longitudinal_frequency_at_gamma_cm-1": 706, "frequencies_at_zone_boundary_cm-1": {"q = (0, 1/2, 1)": [89, 108, 115, 140, 153, 157, 165, 174, 187, 233, 238, 257, 268, 290, 315, 324, 335, 384, 412, 457, 466, 477, 487, 548, 556, 598, 606, 635, 682, 696], "q = (1/2, 0, 1/2)": [94, 96, 110, 124, 137, 145, 185, 207, 224, 232, 236, 251, 271, 277, 299, 319, 358, 363, 401, 443, 463, 480, 497, 539, 551, 572, 603, 639, 705, 708], "q = (0, 0, 3/2)": [97, 97, 114, 125, 130, 130, 200, 230, 230, 247, 248, 251, 273, 273, 290, 290, 373, 401, 429, 429, 467, 468, 495, 526, 569, 569, 622, 622, 698, 715]}, "dispersion_cm-1": {"(ζ, 0, 0)": {"ζ = 0": [0, 0, 0, 110, 138, 162, 168, 202, 203, 234, 240, 254, 265, 272, 305, 310, 320, 406, 408, 458, 464, 485, 516, 530, 540, 578, 596, 643, 698, 705], "ζ = 3/4*": [88, 102, 110, 129, 138, 154, 179, 198, 217, 227, 241, 260, 272, 288, 302, 317, 345, 382, 417, 447, 470, 481, 493, 528, 560, 570, 614, 633, 698, 705], "ζ = 3/2": [89, 108, 115, 140, 153, 157, 165, 174, 187, 233, 238, 257, 268, 290, 315, 324, 335, 384, 412, 457, 466, 477, 487, 548, 556, 598, 606, 635, 682, 696]}, "(ζ, ζ, 0)": {"ζ = 0": [0, 0, 0, 110, 138, 162, 168, 202, 203, 234, 240, 254, 265, 272, 305, 310, 320, 406, 408, 458, 464, 485, 516, 530, 540, 578, 596, 643, 698, 705], "ζ = 1/3*": [92, 103, 117, 133, 135, 151, 162, 187, 213, 232, 238, 253, 277, 287, 310, 329, 347, 364, 402, 449, 465, 474, 492, 540, 560, 587, 603, 637, 697, 700], "ζ = 1/2": [89, 108, 115, 140, 153, 157, 165, 174, 187, 233, 238, 257, 268, 290, 315, 324, 335, 384, 412, 457, 466, 477, 487, 548, 556, 598, 606, 635, 682, 696]}, "(0, 0, ζ)": {"ζ = 0": [0, 0, 0, 112, 159, 162, 162, 202, 202, 234, 234, 265, 265, 305, 305, 307, 383, 407, 408, 409, 462, 485, 485, 533, 540, 540, 643, 643, 691, 706], "ζ = 3/4*": [64, 65, 109, 115, 144, 149, 158, 210, 215, 239, 247, 266, 272, 285, 298, 302, 376, 407, 414, 418, 476, 479, 484, 530, 547, 556, 631, 638, 695, 710], "ζ = 3/2": [97, 97, 114, 125, 130, 130, 200, 230, 230, 247, 248, 251, 273, 273, 290, 290, 373, 401, 429, 429, 467, 468, 495, 526, 569, 569, 622, 622, 698, 715]}}, "density_of_states": {"bin_width_cm-1": 40, "percent_of_modes": [0, 1, 9, 10, 6, 8, 9, 7, 5, 3, 4, 9, 4, 6, 4, 6, 0, 7]}, "mean_frequency_cm-1": 351, "mean_frequency_by_element_cm-1": {"Zn": 175, "Fe": 242, "Sb": 239, "O": 446}, "debye_temperature_of_the_mean_frequency_K": 673, "widest_gap_cm-1": 39, "branch_groups": [{"branches": 28, "range_cm-1": [0, 643], "kinetic_energy_percent": {"O": 57, "Zn": 21, "Fe": 11, "Sb": 11}}, {"branches": 2, "range_cm-1": [682, 715], "kinetic_energy_percent": {"O": 95}}], "zero_point_energy_meV_per_atom": 65.3, "vibrational_free_energy_meV_per_atom": {"50 K": 65, "100 K": 64, "200 K": 55, "298 K": 39, "600 K": -47, "1000 K": -217}, "vibrational_entropy_J_per_K_mol_atoms": {"50 K": 1.0, "100 K": 4.4, "200 K": 12.4, "298 K": 19.3, "600 K": 34.3, "1000 K": 46.5}, "isochoric_heat_capacity_J_per_K_mol_atoms": {"50 K": 2.6, "100 K": 7.8, "200 K": 15.3, "298 K": 19.2, "600 K": 23.2, "1000 K": 24.3}, "isochoric_specific_heat_at_298_K_J_per_g_K": 0.476, "mean_on_site_force_constant_N_per_m": {"Zn": 151, "Fe": 224, "Sb": 560, "O": 213}, "rms_displacement_along_one_axis_at_298_K_Å": {"Zn": 0.082, "Fe": 0.065, "Sb": 0.054, "O": 0.075}, "rms_displacement_along_one_axis_at_0_K_Å": {"Zn": 0.043, "Fe": 0.039, "Sb": 0.028, "O": 0.054}, "rms_displacement_by_axis_at_298_K_Å": {"Zn": {"c": 0.097, "perpendicular to c": 0.073}, "Fe": {"c": 0.068, "perpendicular to c": 0.063}, "Sb": {"c": 0.057, "perpendicular to c": 0.053}, "O": {"c": 0.082, "perpendicular to c": 0.072}}}, "ground_state": {"method": "r²SCAN+U", "program": "dft", "energy_above_hull_meV_per_atom": 21, "magnetic_order": "antiferromagnetic"}, "notes_on_the_results": {"notes": ["The zone's boundary is listed only where a wave doubles the cell. The softest mode there has 57% of its kinetic energy on Zn, 22% on Sb and 15% on O. Zn moves furthest.", "The forces are those of its calculated antiferromagnetic order at 0 K."]}, "run_times": {"this_property": ["r²SCAN+U single point, 280 runs (spin-polarised): from 14 s (20 atoms, 96 k-points) to 58 s (40 atoms, 48 k-points) on 16 vCPUs (AMD EPYC), summing to 2.9 h.", "PBEsol+U single point (20 atoms, 48 k-points, spin-polarised): 32 s on 4 vCPUs (AMD EPYC).", "PBEsol+U single point (20 atoms, 192 k-points, spin-polarised): 28 s on 16 vCPUs (AMD EPYC).", "PBEsol+U relaxation (20 atoms, 48 k-points, spin-polarised, 6 steps): 16 s on 16 vCPUs (AMD EPYC).", "PBEsol+U single point with band energies, 2 runs (20 atoms, 192 k-points, spin-polarised): 24 s (bands at 14 k-points) and 37 s (bands at 133 k-points) on 16 vCPUs (AMD EPYC).", "PBEsol+U DFPT permittivity and Born charges with their ground state (20 atoms, 72 k-points, further k-points of its own for the field's response, spin-polarised): 76 s on 16 vCPUs (AMD EPYC).", "phonopy, phonon spectrum and thermal properties from given force constants (10 atoms): 5 s on 4 vCPUs (Intel Xeon).", "phonopy, phonon density of states from given force constants (10 atoms): 3 s on 4 vCPUs (Intel Xeon).", "phonopy, phonon dispersion from given force constants (10 atoms): 1 s on 4 vCPUs (Intel Xeon).", "Together these used 47 vCPU-hours."]}}